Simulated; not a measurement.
{"formula": "FeSi", "space_group": "Pm-3m", "property": "Mössbauer parameters", "of": {"nucleus": "57Fe"}, "method": {"name": "r²SCAN", "program": "dft", "known_error": "In our tests its isomer shifts missed 37 measured ones by 0.07 mm/s on average, and its splittings were typically a quarter off, but far more in FeSi, FeP and FeSe and where d orbitals are nearly degenerate."}, "notes": ["The parameters are for atoms at rest.", "The isomer shift is against α-iron, at room temperature, from the density at the nucleus by a straight line that is fitted to measured shifts.", "The remaining notes are on the crystal's structure and ground state.", "r²SCAN puts the magnetic metals Cr, Fe and Co too low in energy beside many of their compounds, so one that has been made can seem unstable, most of all where that element is among its competing phases."], "structure": {"cell": {"a": 2.727}, "sites": [["Fe", "1a", 0, 0, 0], ["Si", "1b", 0.5, 0.5, 0.5]], "relaxed_in": "r²SCAN", "starting_structure": "a calculated one from the Materials Cloud three-dimensional crystals database, as copied in the data set Massive Atomic Diversity"}, "values": {"sites": {"Fe": {"isomer_shift_mm_per_s": 0.2, "quadrupole_splitting_mm_per_s": 0}}}, "ground_state": {"method": "r²SCAN", "program": "dft", "energy_above_hull_meV_per_atom": 6, "magnetic_order": "none"}, "notes_on_the_results": {"notes": ["By Löwdin's projections, Fe's d orbitals hold 7.24 electrons. These counts move charge from anions to cations, so they compare only between sites with like neighbours, and to about 0.03 electron.", "The remaining notes are on the crystal's structure and ground state.", "The crystal lies 6 meV per atom above another structure of this formula, one from the Materials Project in space group P2_13."]}, "run_times": {"this_property": ["r²SCAN single point with electric field gradients, 2 runs (2 atoms): 4 s (19,652 k-points) and 9 s (48,778 k-points) on 4 vCPUs (AMD EPYC).", "r²SCAN single point (2 atoms, 9,826 k-points): 7 s on 4 vCPUs (Intel Xeon).", "Together these used 80 vCPU-seconds."]}}